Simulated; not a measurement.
{"formula": "C2H5BrN6PbS", "space_group": "P2_1/c", "property": "refractive index and optical absorption", "method": {"name": "r²SCAN+rVV10 by independent particles, moved to HSE06's gap, without excitons, local fields, phonons or spin–orbit coupling", "program": "dft", "known_error": "In our tests on 54 crystals with direct gaps over 1.2 eV, it missed the refractive index measured below the gap by 3% on average, while Abbe numbers were about a quarter too high, and absorption near the edge was often only half the measured."}, "notes": ["Local fields would lower the index and the absorption most for light polarised perpendicular to its layers. In our tests on four layered semiconductors, that index less the one within the layers was 0.2 to 0.6 too high, so a large birefringence may be half the real one, and a small one many times too small or of the wrong sign. If p, d or f levels of Pb form a band edge, spin–orbit coupling mixes them, which can brighten a weak or forbidden transition, though not one that parity forbids, and can shrink the spread between polarisations.", "The onsets share the error of HSE06's gap. In our tests on ten halides of Tl or Pb, HSE06 without spin–orbit coupling missed the measured gap by 0.3 eV on average, either way.", "In our tests on five halides of Tl or Pb, HSE06's gap with the coupling was 0.4 to 1.0 eV narrower than the measured one.", "Coordinates of k are in the reciprocal axes of the conventional cell.", "The remaining notes are on the crystal's structure and ground state.", "Without spin–orbit coupling, the gap in r²SCAN+rVV10 of a halide of Tl or Pb is typically about 10% too narrow.", "With spin–orbit coupling a gap in r²SCAN+rVV10 is usually too narrow, so it needn't be nearer the real one than the gap without."], "caution": "Some of these results are doubtful; see the notes after them.", "values": {"refractive_index_at_long_wavelengths": 1.99, "electronic_permittivity": 3.95, "refractive_index_at_589_nm": 2.06, "refractive_index_at_589_nm_by_polarisation": {"at 5° from c": 2.0, "nearly perpendicular to the bc plane": 2.08, "along b": 2.09}, "birefringence_at_long_wavelengths": 0.087, "birefringence_at_589_nm": 0.087, "abbe_number": 20, "onset_of_direct_absorption_at_1_per_μm_eV": 4.07, "onset_above_band_gap_eV": 0.02, "onset_of_direct_absorption_at_10_per_μm_eV": 4.25, "direct_absorption_at_589_nm_per_μm": 0, "efficiency_of_an_ideal_solar_cell_0.5_μm_thick_by_direct_absorption_percent": 0.0}, "structure": {"cell": {"a": 9.822, "b": 11.415, "c": 7.498, "beta": 106.67}, "sites": [["Pb", "4e", 0.1541, 0.1618, 0.4294], ["C", "4e", 0.114, 0.7395, 0.9215], ["C", "4e", 0.2599, 0.6062, 0.8738], ["N", "4e", 0.0651, 0.6355, 0.9505], ["N", "4e", 0.1585, 0.5512, 0.9236], ["N", "4e", 0.2383, 0.7231, 0.8733], ["N", "4e", 0.3238, 0.6939, 0.3209], ["N", "4e", 0.3609, 0.0643, 0.2994], ["N", "4e", 0.3754, 0.5567, 0.8406], ["H", "4e", 0.2616, 0.6217, 0.277], ["H", "4e", 0.341, 0.0769, 0.159], ["H", "4e", 0.4028, 0.669, 0.4369], ["H", "4e", 0.4302, 0.6053, 0.7694], ["H", "4e", 0.4548, 0.1036, 0.3651], ["S", "4e", 0.0387, 0.6266, 0.4323], ["Br", "4e", 0.3576, 0.1221, 0.8323]], "relaxed_in": "r²SCAN+rVV10", "starting_structure": "a measured one from the Crystallography Open Database"}, "ground_state": {"method": "r²SCAN+rVV10", "program": "dft", "energy_above_hull_meV_per_atom": 262, "magnetic_order": "none"}, "notes_on_the_results": {"notes": ["Every transition is moved up by 0.64 eV, which makes the least direct gap 4.07 eV, as in HSE06. That is also its band gap, to within 0.02 eV.", "The transition across r²SCAN+rVV10's least direct gap, at a point near k = (0.4, 0, −0.17), is weak: its Kane energy 2|p|²/m is 0.50 eV, as a mean over polarisations. That is summed over the 2 transitions within about 0.03 eV of the lowest. The first transition at that point whose mean Kane energy is 1 eV or more lies 0.31 eV higher.", "Some polarisation reaches 1 per μm at 4.07 eV, and at 4.30 eV all of them do, a spread of 0.23 eV. The first polarisation lies along b and the last at 17° from a, 90° apart.", "Up to 11 eV, the mean ε₂, smoothed by 0.1 eV, has peaks of 2.9 at 4.5 eV and 5.4 at 6.2 eV.", "Spin–orbit coupling, which is left out, narrows the least direct gap by 0.35 eV, and may move the onsets by as much.", "The remaining notes are on the crystal's structure and ground state.", "The ground state's band edges weren't searched for again with spin–orbit coupling, so its gap with that may be too wide."]}, "run_times": {"this_property": ["HSE06 single point with band energies (64 atoms, 6 k-points, bands at 8 k-points): 37 s on 32 vCPUs (Intel Xeon).", "r²SCAN+rVV10 single point with independent-particle optics (64 atoms, 24 k-points, 318 bands, k·p interpolation between the k-points): 59 s on 16 vCPUs (AMD EPYC).", "r²SCAN+rVV10 single point with independent-particle optics (64 atoms, 24 k-points, 1 k-point for the optics, 96 empty bands): 32 s on 16 vCPUs (AMD EPYC).", "Together these used 44 vCPU-minutes."]}}